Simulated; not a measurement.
{"formula": "V4MoMn", "space_group": "P4/mmm", "property": "electric field gradients and quadrupole couplings", "method": {"name": "r²SCAN", "program": "dft", "known_error": "In our tests on 74 crystals, none a known magnet or with a U, 83 quadrupole couplings lay typically 10% from the measured ones, but small ones can be far off, and in four salts with nearly degenerate d orbitals Fe's Mössbauer splittings were mostly 1.6 to 3 times too large."}, "notes": ["The gradients are for atoms at rest. Vzz is the tensor's principal value of largest size. A coupling is the size of eQVzz/h, for the isotope's tabulated quadrupole moment Q (Stone, IAEA, INDC(NDS)-0833, 2021). A site's number counts its element's sites in the structure's order.", "The gradients are those of the magnetic state, whose order, uneven filling of the orbitals or slight distortion can give a site a gradient or an asymmetry that the structure's symmetry forbids. Where it makes a site's atoms differ, the largest is given. An NQR line leaves out the hyperfine field of that order, which would split it.", "The remaining notes are on the crystal's structure and ground state.", "r²SCAN can give a metal moments that are too large, or that the real one lacks, and can choose the wrong order."], "caution": "Some of these results are doubtful; see the notes after them.", "structure": {"cell": {"a": 2.986, "c": 9.028}, "sites": [["V", "2g", 0, 0, 0.3391], ["V", "2h", 0.5, 0.5, 0.1701], ["Mo", "1a", 0, 0, 0], ["Mn", "1d", 0.5, 0.5, 0.5]], "relaxed_in": "r²SCAN", "starting_structure": "a calculated one from the Open Quantum Materials Database"}, "values": {"sites": {"V1": {"Vzz_1e21_V_per_m2": 0.04, "asymmetry": 0.0, "Vzz_axis": "along c", "isotope": "51V", "quadrupole_coupling_size_MHz": 0.051, "highest_NQR_line_MHz": 0.011}, "V2": {"Vzz_1e21_V_per_m2": 0.93, "asymmetry": 0.0, "Vzz_axis": "along c", "isotope": "51V", "quadrupole_coupling_size_MHz": 1.17, "highest_NQR_line_MHz": 0.25}, "Mo": {"Vzz_1e21_V_per_m2": -0.87, "asymmetry": 0.0, "isotope": "95Mo", "quadrupole_coupling_size_MHz": 0.46, "highest_NQR_line_MHz": 0.138}, "Mn": {"Vzz_1e21_V_per_m2": -2.0, "asymmetry": 0.0, "isotope": "55Mn", "quadrupole_coupling_size_MHz": 15.9, "highest_NQR_line_MHz": 4.78}}}, "ground_state": {"method": "r²SCAN", "program": "dft", "energy_above_hull_meV_per_atom": 28, "magnetic_order": "antiferromagnetic"}, "notes_on_the_results": {"notes": ["At V1, a coarser mesh of k-points changes the gradient by 45%.", "By Löwdin's projections, V1's d orbitals hold 3.96 electrons, and dxy + dx²−y² − (dxz + dyz)/2 − dz² is 0.00, with z along the axis of Vzz; V2's d orbitals hold 4.00 electrons, and dxy + dx²−y² − (dxz + dyz)/2 − dz² is −0.01, with z along the axis of Vzz. These counts move charge from anions to cations, so they compare only between sites with like neighbours, and to about 0.03 electron. A positive imbalance makes Vzz more positive, but uneven p orbitals, which aren't counted, often outweigh it.", "At Mo and Mn, a coarser mesh of k-points may change the gradient by up to a quarter, or by 0.04 × 10²¹ V/m² where it is small."]}, "run_times": {"this_property": ["r²SCAN single point with electric field gradients, 2 runs (12 atoms, spin-polarised): 47 s (576 k-points) and 83 s (1,156 k-points) on 16 vCPUs (AMD EPYC).", "r²SCAN single point (12 atoms, 576 k-points, spin-polarised): 57 s on 16 vCPUs (AMD EPYC).", "Together these used 50 vCPU-minutes."]}}